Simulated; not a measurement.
{"formula": "NaSr2InI6", "space_group": "R3", "property": "relaxed structure and formation energy", "method": {"name": "r²SCAN+rVV10", "program": "our DFT code"}, "notes": ["A learned potential took the relaxation's first steps, and DFT finished it. No distortion of lower symmetry was looked for, except any that an order of spins or orbitals brings, so the crystal may be unstable against one.", "The values with spin–orbit coupling rest on a further run, with no atom moved. All the others leave it out. In our tests on six compounds, our DFT code and VASP differed by 0.01 eV per atom on average in the coupling's effect on the formation energy.", "The hull is built from a list of measured and predicted phases of these elements, in the same method. Most of those were relaxed by a learned potential and then loosely by DFT, which in a few left the potential's cell as it was.", "A label such as Sr1 counts that element's sites, in the structure's order.", "The formation energy is relative to bcc Na, fcc Sr (ferromagnetic in r²SCAN+rVV10, unlike the real metal; the moments lower that metal by about 8 meV per Sr atom), fcc In and solid I₂.", "Our list of phases has no other structure of this formula, so none was compared.", "The gap of a halide in r²SCAN+rVV10 is typically 25 to 35% too narrow, by our tests."], "structure": {"cell": {"a": 8.264, "c": 22.234}, "sites": [["Na", "3a", 0, 0, 0], ["Sr", "3a", 0, 0, 0.1915], ["Sr", "3a", 0, 0, 0.6845], ["In", "3a", 0, 0, 0.4928], ["I", "9b", 0.0088, 0.3473, 0.2635], ["I", "9b", 0.0442, 0.6899, 0.7611]], "relaxed_in": "r²SCAN+rVV10", "before_relaxation": {"source": "a calculated one from the Alexandria database", "space_group": "R3", "cell": {"a": 8.427, "c": 22.592}, "sites": [["Na", "3a", 0, 0, 0], ["Sr", "3a", 0, 0, 0.1937], ["Sr", "3a", 0, 0, 0.689], ["In", "3a", 0, 0, 0.4946], ["I", "9b", 0.019, 0.3496, 0.2663], ["I", "9b", 0.0492, 0.6921, 0.7633]]}}, "values": {"formation_energy_eV_per_atom": -1.516, "energy_above_hull_meV_per_atom": 49, "cohesive_energy_eV_per_atom": 3.16, "band_gap_eV": 3.37, "gap_is_direct": false, "least_direct_gap_eV": 3.39, "density_g_per_cm3": 4.07, "volume_Å3_per_atom": 43.83, "magnetic_order": "none", "formation_energy_with_spin_orbit_eV_per_atom": -1.499, "band_gap_with_spin_orbit_eV": 3.3, "least_direct_gap_with_spin_orbit_eV": 3.33, "dimensions_of_bonding": 3, "is_polar": true, "nearest_neighbours_Å": {"Na–I": 3.18, "Sr–I": 3.25, "In–I": 3.36}, "neighbours": {"Na": "6 I (3 at 3.18 and 3 at 3.26 Å) [NaI₆ octahedron, angles 83 to 98°]", "Sr1": "6 I (3 at 3.26 and 3 at 3.30 Å) [SrI₆ octahedron, angles 82 to 98°]", "Sr2": "6 I (3 at 3.25 and 3 at 3.30 Å) [SrI₆ octahedron, angles 84 to 95°]", "In": "6 I (3 at 3.36 and 3 at 3.53 Å) [InI₆ octahedron, angles 82 to 103°]", "I1": "1 Na at 3.18 Å, 2 Sr at 3.26 and 3.30 Å and 1 In at 3.53 Å", "I2": "2 Sr at 3.25 and 3.30 Å, 1 Na at 3.26 Å and 1 In at 3.36 Å"}, "lowest_mixture_of_other_formulas": [{"formula": "SrI2", "space_group": "Pnma", "share_of_atoms": 0.6, "formation_energy_eV_per_atom": -1.944, "structure_is_from": "the Materials Project"}, {"formula": "InI", "space_group": "Cmcm", "share_of_atoms": 0.2, "formation_energy_eV_per_atom": -0.522, "structure_is_from": "the Materials Project"}, {"formula": "NaI", "space_group": "Fm-3m", "share_of_atoms": 0.2, "formation_energy_eV_per_atom": -1.472, "structure_is_from": "the Materials Project"}], "energy_above_that_mixture_meV_per_atom": 49}, "notes_on_the_results": {"notes": ["Through its 6 I, Na shares a face with 1 Sr, edges with 3 Sr, and corners with 3 Sr and 6 In. Through its 6 I, Sr1 shares a face with 1 Na, edges with 3 In, and corners with 3 Na and 6 Sr (Sr–I–Sr 130 to 140°). Through its 6 I, Sr2 shares a face with 1 In, edges with 3 Na, and corners with 6 Sr (Sr–I–Sr 130 to 140°) and 3 In. Through its 6 I, In shares a face with 1 Sr, edges with 3 Sr, and corners with 6 Na and 3 Sr.", "No moments survive from a start with parallel spins.", "The band gap is indirect, from a point near k = (0, 0.2, 1.4) to the zone-boundary point k = (0, 0, 1.5). At their nearest, the two edges' k-points lie 0.18 Å⁻¹ apart. The least direct gap lies at the zone-boundary point k = (0, 0, 1.5). Here k is in the reciprocal axes of the conventional cell."], "on_the_method": {"known_error": "On compounds with a large volume per atom in our tests, it missed measured formation enthalpies by 0.06 eV per atom and volumes by 1.7% on average. Its competing phases and elements may have used any of our builds. Put on one zero, their energies agreed within 0.13 meV per atom in nine of ten, but about one magnetic run in fifty ended in another state."}}, "run_times": {"relaxation_and_ground_state": ["The learned potential PET-MAD, first guess at the structure, which DFT may not use (10 atoms): 9 s on 4 vCPUs (Intel Xeon).", "Our DFT code, r²SCAN+rVV10 single point, 2 runs (10 atoms): 5 s (16 k-points) and 31 s (25 k-points, spin-polarised) on 4 vCPUs.", "Our DFT code, r²SCAN+rVV10 relaxation, 2 runs (10 atoms): 12 s (25 k-points, 6 steps) and 16 s (98 k-points, 2 steps) on 16 vCPUs (Intel Xeon).", "Our DFT code, r²SCAN+rVV10 single point with band energies (10 atoms, 25 k-points, bands at 44 k-points): 11 s on 16 vCPUs (Intel Xeon).", "Our DFT code, r²SCAN+rVV10 single point with band energies (10 atoms, 25 k-points, bands at 26 k-points): 63 s on 4 vCPUs (Intel Xeon).", "Our DFT code, r²SCAN+rVV10+SOC single point with band energies (10 atoms, 16 k-points, bands at 11 k-points): 11 s on 16 vCPUs (AMD EPYC).", "Together these used 21 vCPU-minutes."]}}